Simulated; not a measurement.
{"material": "ScRh₃ on GaN(10-10)", "family": "contacts to nitride semiconductors", "design": {"semiconductor": "GaN", "face": "(10-10)", "contact": "ScRh3"}, "name": "ScRh₃ on GaN(10-10)", "semiconductor": "GaN", "semiconductor_face": "(10-10)", "contact": "ScRh3", "contact_structure": "relaxed from COD 2310176", "contact_space_group": "Pm-3m", "spin": "none, so any magnetic order is left out", "terminating_element": null, "segregated_element": null, "method": "Periodic cells of alternating semiconductor and contact, each with two interfaces and its own orientation of the contact, which takes the strain. The learned potential PET-MAD chose each cell's endings and arrangement. Our DFT code then relaxed all but the semiconductor's middle in r²SCAN (PAW, 480 eV). A barrier joins r²SCAN's Fermi level to the bulk's HSE06 band edges through the electrostatic potential in that middle, with spin–orbit coupling in the valence edge. It and the interface energy are means of the cell's two interfaces. The interface energy is against the bulk semiconductor and the strained contact, whose strain energy is the learned potential's, at the chemical potentials given, which are in the middle of any range that is left free, and against the pure element for any added atoms. That with no reservoir has each cell at the potentials that favour it least, of those that the two crystals allow. A relaxation has settled once its forces are under 0.12 eV/Å and the next step promises under 0.03 eV, or once they are under 0.35 eV/Å and two steps have gained under 0.03 eV.", "check_against_measurements": {"summary": "This method failed its comparison with measurements on such contacts. Against published electron barriers of 13 contacts on GaN and AlN, it was 1.16 eV off (root mean square), though studies of n-type and p-type layers differ by more than that among themselves. Within one study, the difference between two contacts was 1.00 eV off, which is worse than the 0.42 eV of predicting none. AlGaN₂, BN, most compounds and interface energies are unchecked. That comparison came before the search was made to favour stoichiometric faces, and a rerun of most of its cases was still worse than predicting none. The calculated gaps of GaN and AlN are 3.15 and 5.61 eV, against a measured 3.43 (Liu et al., MRS Proceedings) and 6.02 (Physical Review B 82, 075208, 2010). So these values are this method's, and aren't known to be a real contact's.", "properties": {}}, "notes": ["with one cell, the barrier is that of the arrangement found, and another search could give a different one", "every interface is clean and at 0 K; the search lets the outer 3 to 4 Å of each crystal mix, which for a reactive metal can take up most or all of the contact, as that may be only 11 Å thick", "the search is short and can miss the lowest arrangement, and the barriers have no image lowering or band bending", "the k-mesh is shifted to leave out the zone's centre, so states at a band's very edge aren't sampled; a negative barrier means that the Fermi level lies in the band, and its size is rough", "VASP supplied the band edges' small steps from the k-mesh to the true extrema, and the spin–orbit shift", "in choosing the cells, any more or less N than a stoichiometric face has was priced at whichever end of the semiconductor's range of chemical potentials favours it least"], "electron_barrier_eV": 1.01, "hole_barrier_eV": 2.14, "hse06_band_gap_eV": 3.15, "interface_energy_J_per_m2": 1.2, "interface_energy_with_no_reservoir_J_per_m2": 2.05, "values_are": "means over the cells", "cells_without_a_result": 0, "barrier_standard_error_eV": 0.53, "barrier_standard_error_is": "from the difference between a cell's two interfaces", "chemical_potentials_against_the_elements_eV": {"Ga": -0.65, "N": -0.65, "Sc": -1.31, "Rh": -0.44}, "cells": [{"contact_face": "(111)", "contact_strains_percent": [0.2, -5.7], "area_angstrom2": 49.7, "formula": "Ga48N48Rh30Sc14", "electron_barrier_eV": 1.01, "hole_barrier_eV": 2.14, "interface_energy_J_per_m2": 1.2, "rough_electron_barriers_at_the_semiconductors_upper_and_lower_faces_from_the_field_in_its_middle_eV": [1.54, 0.48], "k_mesh": [6, 4, 1], "largest_force_eV_per_angstrom": 0.094, "relaxation_settled": true, "thickest_mixed_layer_angstrom": 0.0, "contact_atoms": 44, "contact_atoms_over_3.6_angstrom_from_the_semiconductors": 32, "structure_from_the_learned_potential": {"lattice_angstrom": [[0.0, 5.194, 0.0], [-9.565, 0.0, 0.0], [-3.154, 0.579, 36.147]], "species": ["Rh", "Rh", "Rh", "Sc", "Rh", "Rh", "Sc", "Rh", "Rh", "Sc", "Rh", "Rh", "Sc", "Sc", "Sc", "Ga", "Ga", "Ga", "N", "N", "N", "N", "N", "N", "Ga", "Ga", "Ga", "Ga", "Ga", "N", "Ga", "N", "N", "N", "N", "N", "Ga", "Ga", "Ga", "Ga", "N", "Ga", "N", "Ga", "N", "Ga", "N", "Ga", "N", "Ga", "N", "Ga", "N", "Ga", "N", "Ga", "N", "Ga", "N", "Ga", "N", "Ga", "N", "Ga", "N", "Ga", "N", "Ga", "N", "Ga", "N", "Ga", "N", "Ga", "N", "Ga", "N", "Ga", "N", "Ga", "N", "Ga", "N", "Ga", "N", "Ga", "N", "Ga", "Ga", "N", "Ga", "N", "N", "N", "N", "Ga", "Ga", "N", "Ga", "Ga", "N", "N", "Ga", "Ga", "N", "N", "Ga", "N", "Ga", "N", "Ga", "Sc", "Sc", "Rh", "Rh", "Rh", "Sc", "Rh", "Rh", "Rh", "Rh", "Sc", "Rh", "Rh", "Rh", "Rh", "Sc", "Sc", "Rh", "Rh", "Rh", "Rh", "Rh", "Rh", "Sc", "Sc", "Rh", "Rh", "Rh", "Rh"], "cartesian_positions_angstrom": [[-9.097, 0.676, -15.122], [-4.274, 0.597, -14.949], [-6.564, 4.528, -14.947], [-6.677, 1.939, -14.945], [-1.932, 1.943, -14.811], [-9.009, 3.285, -14.829], [-1.885, 4.515, -14.781], [-4.325, 3.171, -14.149], [-8.162, 4.953, -12.883], [-0.258, 1.74, -12.849], [-5.622, 0.608, -12.657], [-2.96, 0.62, -12.603], [-6.252, 3.263, -11.954], [-3.092, 3.238, -11.826], [-9.451, 4.209, -10.87], [-7.398, 0.879, -10.82], [-1.873, 0.782, -10.395], [-4.708, 0.201, -10.295], [-7.91, 2.821, -10.265], [-1.512, 2.883, -10.251], [-4.719, 3.356, -10.23], [-0.133, 0.416, -9.329], [-6.279, 0.72, -9.209], [-3.288, 0.781, -9.095], [-6.266, 2.67, -9.118], [-9.472, 2.287, -9.093], [-3.23, 2.72, -9.077], [-0.033, 5.091, -7.427], [-6.382, 5.234, -7.403], [-9.548, 3.141, -7.383], [-3.206, 5.251, -7.322], [-6.365, 3.281, -7.334], [-3.175, 3.303, -7.295], [-8.007, 0.609, -6.5], [-1.575, 0.621, -6.451], [-4.81, 0.672, -6.42], [-7.955, 2.567, -6.422], [-1.581, 2.571, -6.414], [-4.783, 2.62, -6.394], [-4.788, 0.011, -4.584], [-4.783, 3.254, -4.586], [-1.59, -0.002, -4.59], [-1.589, 3.237, -4.606], [-7.974, 0.0, -4.612], [-7.97, 3.233, -4.614], [-6.377, 2.599, -3.682], [-6.377, 0.642, -3.682], [-3.188, 2.599, -3.682], [-3.188, 0.642, -3.682], [0.0, 2.599, -3.682], [0.0, 0.642, -3.682], [-3.188, 0.002, -1.841], [-3.188, 3.239, -1.841], [0.0, 0.002, -1.841], [0.0, 3.239, -1.841], [-6.377, 0.002, -1.841], [-6.377, 3.239, -1.841], [-4.783, 2.599, -0.92], [-4.783, 0.642, -0.92], [-1.594, 2.599, -0.92], [-1.594, 0.642, -0.92], [-7.971, 2.599, -0.92], [-7.971, 0.642, -0.92], [-1.594, 0.002, 0.92], [-1.594, 3.239, 0.92], [-7.971, 0.002, 0.92], [-7.971, 3.239, 0.92], [-4.783, 0.002, 0.92], [-4.783, 3.239, 0.92], [-3.188, 2.599, 1.841], [-3.188, 0.642, 1.841], [0.0, 2.599, 1.841], [0.0, 0.642, 1.841], [-6.377, 2.599, 1.841], [-6.377, 0.642, 1.841], [0.0, 0.002, 3.682], [0.0, 3.239, 3.682], [-6.377, 0.002, 3.682], [-6.377, 3.239, 3.682], [-3.188, 0.002, 3.682], [-3.188, 3.239, 3.682], [-1.585, 2.6, 4.613], [-1.586, 0.639, 4.616], [-7.981, 2.598, 4.598], [-7.98, 0.644, 4.593], [-4.78, 2.599, 4.582], [-4.782, 0.648, 4.579], [-4.768, 5.201, 6.404], [-8.009, 5.192, 6.422], [-4.779, 3.248, 6.417], [-1.564, 5.201, 6.466], [-8.01, 3.238, 6.443], [-1.564, 3.242, 6.466], [-6.395, 0.66, 7.261], [-3.182, 0.656, 7.32], [-6.39, 2.604, 7.296], [-3.181, 2.608, 7.332], [-9.542, 0.63, 7.448], [0.002, 2.596, 7.452], [-6.399, 5.198, 9.041], [-6.417, 3.272, 9.101], [-3.186, 3.286, 9.153], [-3.202, 5.237, 9.158], [-9.536, 5.203, 9.332], [-0.008, 3.228, 9.358], [-4.818, 0.717, 9.956], [-4.791, 2.715, 10.068], [-1.619, 0.64, 10.128], [-1.691, 2.598, 10.251], [-7.864, 0.641, 10.271], [-7.905, 2.696, 10.283], [-5.97, 0.673, 11.642], [-1.884, 5.204, 12.091], [-6.093, 3.225, 12.26], [-8.309, 4.779, 12.186], [-3.368, 2.773, 12.332], [-0.129, 2.565, 13.857], [-7.329, 1.212, 14.137], [-4.96, 2.47, 14.426], [-2.547, 1.284, 14.356], [-0.161, 5.157, 14.322], [-4.896, 5.053, 14.464], [-7.36, 3.817, 14.433], [-2.488, 3.86, 14.488], [-5.763, 3.83, 16.734], [-0.974, 1.289, 16.544], [-3.385, 2.571, 16.722], [-8.148, 5.18, 16.628], [-3.376, 5.167, 16.689], [-8.171, 2.557, 16.598], [-5.791, 1.24, 16.681], [-0.937, 3.854, 16.614], [-4.269, 1.262, 18.92], [-8.99, 3.855, 18.886], [-1.795, 5.152, 18.864], [-6.634, 2.601, 19.02], [-1.808, 2.57, 18.897], [-6.611, 5.175, 18.964], [-4.205, 3.859, 19.056], [-8.989, 1.25, 18.904]]}, "structure_relaxed_in_r2scan": {"lattice_angstrom": [[0.0, 5.194, 0.0], [-9.565, 0.0, 0.0], [-3.147, 0.547, 36.134]], "species": ["Rh", "Rh", "Rh", "Sc", "Rh", "Rh", "Sc", "Rh", "Rh", "Sc", "Rh", "Rh", "Sc", "Sc", "Sc", "Ga", "Ga", "Ga", "N", "N", "N", "N", "N", "N", "Ga", "Ga", "Ga", "Ga", "Ga", "N", "Ga", "N", "N", "N", "N", "N", "Ga", "Ga", "Ga", "Ga", "N", "Ga", "N", "Ga", "N", "Ga", "N", "Ga", "N", "Ga", "N", "Ga", "N", "Ga", "N", "Ga", "N", "Ga", "N", "Ga", "N", "Ga", "N", "Ga", "N", "Ga", "N", "Ga", "N", "Ga", "N", "Ga", "N", "Ga", "N", "Ga", "N", "Ga", "N", "Ga", "N", "Ga", "N", "Ga", "N", "Ga", "N", "Ga", "Ga", "N", "Ga", "N", "N", "N", "N", "Ga", "Ga", "N", "Ga", "Ga", "N", "N", "Ga", "Ga", "N", "N", "Ga", "N", "Ga", "N", "Ga", "Sc", "Sc", "Rh", "Rh", "Rh", "Sc", "Rh", "Rh", "Rh", "Rh", "Sc", "Rh", "Rh", "Rh", "Rh", "Sc", "Sc", "Rh", "Rh", "Rh", "Rh", "Rh", "Rh", "Sc", "Sc", "Rh", "Rh", "Rh", "Rh"], "cartesian_positions_angstrom": [[-9.066, 0.649, -15.097], [-4.276, 0.547, -14.921], [-6.568, 4.494, -14.917], [-6.683, 1.925, -15.001], [-1.94, 1.942, -14.752], [-9.021, 3.277, -14.872], [-1.874, 4.511, -14.809], [-4.34, 3.126, -14.124], [-8.169, 4.931, -12.876], [-0.272, 1.728, -12.867], [-5.665, 0.709, -12.637], [-2.979, 0.62, -12.567], [-6.256, 3.268, -11.971], [-3.106, 3.263, -11.854], [-9.45, 4.225, -10.836], [-7.403, 0.897, -10.826], [-1.87, 0.788, -10.397], [-4.703, 0.206, -10.318], [-7.906, 2.834, -10.252], [-1.507, 2.883, -10.255], [-4.721, 3.368, -10.23], [-0.129, 0.43, -9.304], [-6.278, 0.726, -9.212], [-3.284, 0.79, -9.095], [-6.255, 2.676, -9.127], [-9.473, 2.297, -9.089], [-3.225, 2.726, -9.097], [-0.032, 5.104, -7.422], [-6.38, 5.241, -7.412], [-9.548, 3.156, -7.374], [-3.206, 5.259, -7.332], [-6.362, 3.287, -7.333], [-3.173, 3.309, -7.301], [-8.002, 0.619, -6.492], [-1.577, 0.629, -6.444], [-4.808, 0.676, -6.418], [-7.952, 2.574, -6.427], [-1.582, 2.577, -6.418], [-4.779, 2.623, -6.403], [-4.788, 0.012, -4.591], [-4.781, 3.253, -4.586], [-1.592, 0.0, -4.594], [-1.59, 3.238, -4.604], [-7.974, 0.002, -4.617], [-7.969, 3.235, -4.611], [-6.377, 2.599, -3.682], [-6.377, 0.642, -3.682], [-3.188, 2.599, -3.682], [-3.188, 0.642, -3.682], [0.0, 2.599, -3.682], [0.0, 0.642, -3.682], [-3.188, 0.002, -1.841], [-3.188, 3.239, -1.841], [0.0, 0.002, -1.841], [0.0, 3.239, -1.841], [-6.377, 0.002, -1.841], [-6.377, 3.239, -1.841], [-4.783, 2.599, -0.92], [-4.783, 0.642, -0.92], [-1.594, 2.599, -0.92], [-1.594, 0.642, -0.92], [-7.971, 2.599, -0.92], [-7.971, 0.642, -0.92], [-1.594, 0.002, 0.92], [-1.594, 3.239, 0.92], [-7.971, 0.002, 0.92], [-7.971, 3.239, 0.92], [-4.783, 0.002, 0.92], [-4.783, 3.239, 0.92], [-3.188, 2.599, 1.841], [-3.188, 0.642, 1.841], [0.0, 2.599, 1.841], [0.0, 0.642, 1.841], [-6.377, 2.599, 1.841], [-6.377, 0.642, 1.841], [0.0, 0.002, 3.682], [0.0, 3.239, 3.682], [-6.377, 0.002, 3.682], [-6.377, 3.239, 3.682], [-3.188, 0.002, 3.682], [-3.188, 3.239, 3.682], [-1.585, 2.602, 4.619], [-1.586, 0.643, 4.612], [-7.982, 2.602, 4.604], [-7.979, 0.648, 4.586], [-4.78, 2.601, 4.587], [-4.781, 0.65, 4.575], [-4.765, 5.208, 6.408], [-8.004, 5.204, 6.423], [-4.777, 3.256, 6.411], [-1.567, 5.208, 6.47], [-8.007, 3.252, 6.438], [-1.563, 3.25, 6.462], [-6.39, 0.675, 7.259], [-3.181, 0.667, 7.323], [-6.388, 2.619, 7.3], [-3.182, 2.616, 7.337], [-9.542, 0.65, 7.435], [0.006, 2.613, 7.455], [-6.394, 5.218, 9.046], [-6.408, 3.294, 9.096], [-3.178, 3.299, 9.145], [-3.198, 5.249, 9.173], [-9.523, 5.229, 9.321], [0.0, 3.253, 9.341], [-4.815, 0.733, 9.975], [-4.782, 2.74, 10.079], [-1.607, 0.657, 10.129], [-1.677, 2.626, 10.272], [-7.856, 0.681, 10.268], [-7.9, 2.743, 10.3], [-6.016, 0.719, 11.644], [-1.838, 5.206, 12.098], [-6.033, 3.279, 12.252], [-8.326, 4.751, 12.18], [-3.304, 2.739, 12.341], [-0.151, 2.521, 13.836], [-7.349, 1.141, 14.165], [-4.961, 2.404, 14.406], [-2.54, 1.252, 14.378], [-0.16, 5.12, 14.348], [-4.928, 5.007, 14.508], [-7.408, 3.739, 14.415], [-2.51, 3.822, 14.466], [-5.781, 3.805, 16.754], [-0.97, 1.246, 16.558], [-3.397, 2.531, 16.716], [-8.134, 5.12, 16.645], [-3.384, 5.127, 16.686], [-8.169, 2.506, 16.575], [-5.793, 1.228, 16.693], [-0.956, 3.801, 16.593], [-4.267, 1.219, 18.933], [-9.01, 3.826, 18.868], [-1.802, 5.1, 18.851], [-6.656, 2.582, 19.059], [-1.83, 2.516, 18.882], [-6.626, 5.151, 18.959], [-4.236, 3.81, 19.016], [-8.987, 1.216, 18.874]]}}], "notes_on_the_results": {"notes": ["the search could add or remove atoms at the chemical potentials given, as if from a reservoir, and the interface energy includes what that gained; had the two crystals been their only source, with pure elements left over, the same cells would give 2.05 J/m², or less if those elements reacted in turn"]}, "run_times": ["structure search with the learned potential PET-MAD (140 atoms): 499 s on 16 vCPUs (Intel Xeon).", "r²SCAN relaxation in our DFT code (140 atoms): 824 s on 16 vCPUs (AMD EPYC).", "r²SCAN single point in our DFT code (140 atoms): 1,383 s on 16 vCPUs (AMD EPYC)."]}